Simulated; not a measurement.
{"formula": "Sr2CoPdO5", "space_group": "Cmc2_1", "property": "effective masses", "method": {"name": "r²SCAN+U without spin–orbit coupling or phonons, as the bare bands' conductivity masses, averaged over each edge's carriers at 300 K", "program": "The DFT code and BoltzTraP2 26.3.1"}, "notes": ["A carrier's mass is the harmonic mean over directions.", "The distance to the next band is the least at one k-point, among the states within 0.1 eV of the edge.", "The masses are averaged over magnetic domains.", "The moments are held in their order, which a real crystal may have lost at 300 K. Another order, even of nearly the same energy, can halve or double a heavy mass.", "These masses can depend strongly on the U, and with the same U two codes differed by a quarter in one of our tests. Real carriers in such a crystal may hop as small polarons, which are left out.", "The remaining notes are on the crystal's structure and ground state.", "In our tests on oxides, the gap in r²SCAN with a U missed measured ones by 0.5 eV on average, and was about as often too wide as too narrow.", "r²SCAN+U can choose the wrong magnetic order, or give one to a crystal that really has none."], "caution": "Some of these results are doubtful; see the notes after them.", "structure": {"cell": {"a": 3.278, "b": 14.107, "c": 10.098}, "sites": [["Sr", "4a", 0, 0.1084, 0], ["Sr", "4a", 0, 0.1309, 0.3896], ["Co", "4a", 0, 0.4683, 0.2247], ["Pd", "4a", 0, 0.2157, 0.6747], ["O", "4a", 0, 0.0722, 0.646], ["O", "4a", 0, 0.2791, 0.0493], ["O", "4a", 0, 0.3012, 0.299], ["O", "4a", 0, 0.3632, 0.6909], ["O", "4a", 0, 0.5002, 0.4056]], "relaxed_in": "r²SCAN+U (U = 2.3 eV on Co)", "starting_structure": "a calculated one from the Alexandria database"}, "values": {"electron_mass_mₑ": 1.3, "electron_masses_by_direction_mₑ": {"along a": 0.67, "along c": 1.1, "along b": 42}, "electron_density_of_states_mass_mₑ": 3.3, "effective_density_of_conduction_states_at_300_K_per_cm3": 1.5e+20, "distance_to_the_next_conduction_band_of_its_spin_eV": 0.31, "hole_mass_mₑ": 10, "hole_masses_by_direction_mₑ": {"along c": 5.6, "along b": 14, "along a": 21}, "hole_density_of_states_mass_mₑ": 7.6, "effective_density_of_valence_states_at_300_K_per_cm3": 5.2e+20, "distance_to_the_next_valence_band_of_its_spin_eV": 0.0}, "ground_state": {"method": "r²SCAN+U", "program": "dft", "energy_above_hull_meV_per_atom": 94, "magnetic_order": "antiferromagnetic"}, "notes_on_the_results": {"notes": ["The gap of these bands, 0.40 eV, is well under HSE06's, 1.26, but HSE06 can overstate the gaps of such compounds, so either may be the nearer.", "The real crystal may be a metal, without these band edges.", "The magnetic cell is twice as large as the crystal's primitive cell. That folds the bands, so the next band can be the same one, brought from another wavevector."], "on_the_method": {"known_error": "We have no test on magnets or on bands as narrow as its holes', whose masses depend strongly on the functional and the U, and whose real carriers often hop as small polarons."}}, "run_times": {"this_property": ["r²SCAN+U single point with band energies, 7 runs (36 atoms, 90 k-points, spin-polarised): from 50 s (bands at 1 k-point) to 8.0 min (bands at 320 k-points) on 16 vCPUs (AMD EPYC), summing to 30 min.", "BoltzTraP2, band interpolation and Boltzmann transport (36 atoms, 16 bands, 701 irreducible k-points): 25 s on 4 vCPUs (AMD EPYC).", "Together these used 7.9 vCPU-hours."]}}